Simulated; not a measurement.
{"formula": "Co8Pd", "space_group": "I4/mmm", "property": "optical response and colour of a metal", "method": {"name": "r²SCAN", "program": "dft", "known_error": "In our tests on 21 metals, its reflectance near 633 nm missed the measured one by 4 percentage points in the median, but by 19 to 28 in copper, TiN and AuAl₂, and in an earlier test by 38 in VN."}, "notes": ["The spectrum is that of independent particles, without local fields or spin–orbit coupling. The free electrons' damping isn't calculated, but taken as 0.1 eV. The transitions between bands are smeared by 0.1 eV, and their lifetimes, which would smooth peaks and dips, are left out.", "A reflectance is a flat surface's at normal incidence, and the colour is that of its mirror reflection in daylight. They and ε are means over polarisations. The film is free-standing and has that mean ε, and the sunlight is AM1.5G. The sphere is far smaller than the wavelength, and a value for a range is a mean over photon energy.", "These are the figures of the magnetic order that is given, and can change much with that order. The plasma energy and colour can be far off if the moments are false.", "The lowest plasmon is taken as the first energy at which ε₁ rises through zero with an ε₂ under 2, or under 5 if that zero is sharp.", "The remaining notes are on the crystal's structure and ground state.", "r²SCAN can give a metal moments that are too large, or that the real one lacks, and can choose the wrong order."], "values": {"unscreened_plasma_energy_of_free_electrons_eV": 6.77, "polarisation_of_plasmon_and_onset": "none, as they are those of the mean ε", "lowest_plasmon_eV": null, "interband_onset_eV": null, "reflectance_percent": {"450 nm": 61, "550 nm": 63, "633 nm": 65, "650 nm": 65}, "permittivity_at_633_nm": {"ε1": -9.6, "ε2": 21}, "interband_ε2": {"0.5 eV": 71, "0.75 eV": 46, "1 eV": 35, "1.25 eV": 27, "1.5 eV": 21, "2 eV": 20, "3 eV": 15, "5 eV": 4.7}, "plasmonic_quality_−ε1/ε2_at_633_nm": 0.45, "colour_CIELAB": {"L*": 83, "a*": 0, "b*": 2, "C*": 2}, "sunlight_absorbed_by_an_opaque_piece_percent": 29, "daylight_through_a_10_nm_film_percent": 20, "width_of_hyperbolic_range_eV": 0.0, "absorption_of_a_small_sphere_in_water_um2_per_um3": {"400 to 700 nm": 14, "700 to 1350 nm": 3.8}, "mean_interband_ε2_from_800_to_2500_nm": 37}, "structure": {"cell": {"a": 7.598, "c": 3.545}, "sites": [["Co", "8h", 0.3275, 0.3275, 0], ["Co", "8i", 0.3382, 0, 0], ["Pd", "2a", 0, 0, 0]], "relaxed_in": "r²SCAN", "starting_structure": "a calculated one from the Alexandria database"}, "ground_state": {"method": "r²SCAN", "program": "dft", "energy_above_hull_meV_per_atom": null, "magnetic_order": "ferromagnetic"}, "notes_on_the_results": {"notes": ["The DFT code found the electrons' ground state again for the spectrum, with its own PAW datasets, at the structure that an earlier build had relaxed. The spectrum's ε₁ includes, at each photon energy, the part from the empty bands above those that are summed, and from the atoms' cores where their datasets allow that.", "The free electrons' plasma energy is 6.77 eV (6.7 across c and 6.8 along c). The mean ε₁ first rises through zero at 10.83 eV, but with an ε₂ of 2.1 that is too damped to count as a plasmon. With such a loss a zero counts only if its width is under a fifth of its energy, and this one's width is more than that energy. The mean ε has no plasmon up to 24 eV.", "The mean ε₂ of the transitions between bands is already over 1 at 0.3 eV, the lowest energy that is looked at, so no onset is given.", "The absorption of a small sphere of it in water has no strong, clear peak between 0.5 and 5 eV, but rises to 113 μm² per μm³ by 5 eV. The sphere's plasmon needs ε₁ near −3.5 and a small ε₂."]}, "run_times": {"this_property": ["r²SCAN single point with independent-particle optics (9 atoms, 1,029 k-points, 79 empty bands, k·p interpolation between the k-points, spin-polarised): 2.5 min on 16 vCPUs (Intel Xeon)."]}}